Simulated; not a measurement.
{"series": "Permittivity and gap: perovskite AZrO₃ with 1 Al for Zr and 1 interstitial H in 8 formula units, in the lowest arrangement found, stress-free", "what_changes": "A", "about": "These values are gathered from the members' own records, and the series may have further members that aren't given here. A pair of members is compared in the methods that have both. The methods disagree on it if two put it in opposite orders, each by more than any stated margin, and it's otherwise too close to tell if one is within that margin. Signs are counted likewise. A percentage is null where the mean size is within the margin. Agreement between methods doesn't show that they're right.", "quantities": [{"quantity": "1000 over the mean static permittivity", "methods_and_checks": ["DFT in VASP at 0 K, in small ordered cells, from structures that the learned potential PET-MAD proposed. Each functional has its own relaxations. A ferroelectric cell's permittivity is that of one frozen domain. So a dopant or strain that makes it more polar can lower it here, and yet raise it at room temperature, by bringing the Curie point nearer. No such permittivity has a check against measurements. Of the checks against measurements that bear on such cells, r²SCAN+rVV10 passed 2 and missed 1, as the members' records say. It missed the check of changes with doping and alloying. A doped cell is one arrangement in one shape of cell, either of which can decide the sign of a change."], "members": [{"member": "Ba", "note": "By formal charges, its ions' shifts give a polarisation in µC/cm² of 1.8 in r²SCAN+rVV10, 2 in PBEsol and 1.5 in the LDA. Its own record lists a doubt.", "r²SCAN+rVV10": 23.6, "PBEsol": 20.6, "LDA": 23.3}, {"member": "Sr", "note": "By formal charges, its ions' shifts give a polarisation in µC/cm² of 1.1 in r²SCAN+rVV10, 1.2 in PBEsol and 1.4 in the LDA. Its own record lists a doubt.", "r²SCAN+rVV10": 28.0, "PBEsol": 24.0, "LDA": 26.0}], "agreement": {"margin": 0.4, "all methods": {"on_each_member's_sign": {"agree": 2, "disagree": 0}, "on_each_pair's_order": {"agree": 1, "disagree": 0}}, "PBEsol against r²SCAN+rVV10": {"on_each_member's_sign": {"agree": 2, "disagree": 0}, "on_each_pair's_order": {"agree": 1, "disagree": 0}, "mean_difference": -3.5, "mean_absolute_difference_as_percent_of_the_mean_size": 13.6, "mean_absolute_difference_in_changes_between_members_as_percent_of_their_mean_size": 22.7}, "LDA against r²SCAN+rVV10": {"on_each_member's_sign": {"agree": 2, "disagree": 0}, "on_each_pair's_order": {"agree": 1, "disagree": 0}, "mean_difference": -1.15, "mean_absolute_difference_as_percent_of_the_mean_size": 4.5, "mean_absolute_difference_in_changes_between_members_as_percent_of_their_mean_size": 38.6}}}, {"quantity": "the permittivity between fields of ±1 MV/cm along the most polarisable axis", "methods_and_checks": ["DFT in VASP at 0 K, in small ordered cells, from structures that the learned potential PET-MAD proposed. Each functional has its own relaxations. For such cells it has no check against measurements. A doped cell is one arrangement in one shape of cell, either of which can decide the sign of a change."], "members": [{"member": "Ba", "note": "Its own record lists a doubt.", "r²SCAN+rVV10": 42.9, "PBEsol": 52.3, "LDA": 46.7}, {"member": "Sr", "note": "Its own record lists a doubt.", "r²SCAN+rVV10": 37.3, "PBEsol": 43.3, "LDA": 39.8}], "agreement": {"margin": 1.3, "all methods": {"on_each_member's_sign": {"agree": 2, "disagree": 0}, "on_each_pair's_order": {"agree": 1, "disagree": 0}}, "PBEsol against r²SCAN+rVV10": {"on_each_member's_sign": {"agree": 2, "disagree": 0}, "on_each_pair's_order": {"agree": 1, "disagree": 0}, "mean_difference": 7.7, "mean_absolute_difference_as_percent_of_the_mean_size": 19.2, "mean_absolute_difference_in_changes_between_members_as_percent_of_their_mean_size": 60.7}, "LDA against r²SCAN+rVV10": {"on_each_member's_sign": {"agree": 2, "disagree": 0}, "on_each_pair's_order": {"agree": 1, "disagree": 0}, "mean_difference": 3.15, "mean_absolute_difference_as_percent_of_the_mean_size": 7.9, "mean_absolute_difference_in_changes_between_members_as_percent_of_their_mean_size": 23.2}}}, {"quantity": "the gap, in eV", "methods_and_checks": ["DFT in VASP at 0 K, in small ordered cells, from structures that the learned potential PET-MAD proposed. Each functional has its own relaxations, but for the hybrids and any G₀W₀, which are on the r²SCAN+rVV10 structures. Of the checks against measurements that bear on such cells, HSE06 passed 1 and missed none, as the members' records say. A doped cell is one arrangement in one shape of cell, either of which can decide the sign of a change."], "members": [{"member": "Ba", "note": "Its own record lists a doubt.", "r²SCAN+rVV10": 3.56, "PBEsol": 3.1, "LDA": 3.13, "HSE06": 4.58, "dielectric-dependent hybrid": 4.95}, {"member": "Sr", "note": "Its own record lists a doubt.", "r²SCAN+rVV10": 4.17, "PBEsol": 3.66, "LDA": 3.69, "HSE06": 5.23, "dielectric-dependent hybrid": 5.71}], "agreement": {"margin": 0.02, "all methods": {"on_each_member's_sign": {"agree": 2, "disagree": 0}, "on_each_pair's_order": {"agree": 1, "disagree": 0}}, "PBEsol against r²SCAN+rVV10": {"on_each_member's_sign": {"agree": 2, "disagree": 0}, "on_each_pair's_order": {"agree": 1, "disagree": 0}, "mean_difference": -0.485, "mean_absolute_difference_as_percent_of_the_mean_size": 12.5, "mean_absolute_difference_in_changes_between_members_as_percent_of_their_mean_size": 8.2}, "LDA against r²SCAN+rVV10": {"on_each_member's_sign": {"agree": 2, "disagree": 0}, "on_each_pair's_order": {"agree": 1, "disagree": 0}, "mean_difference": -0.455, "mean_absolute_difference_as_percent_of_the_mean_size": 11.8, "mean_absolute_difference_in_changes_between_members_as_percent_of_their_mean_size": 8.2}, "HSE06 against r²SCAN+rVV10": {"on_each_member's_sign": {"agree": 2, "disagree": 0}, "on_each_pair's_order": {"agree": 1, "disagree": 0}, "mean_difference": 1.04, "mean_absolute_difference_as_percent_of_the_mean_size": 26.9, "mean_absolute_difference_in_changes_between_members_as_percent_of_their_mean_size": 6.6}, "dielectric-dependent hybrid against r²SCAN+rVV10": {"on_each_member's_sign": {"agree": 2, "disagree": 0}, "on_each_pair's_order": {"agree": 1, "disagree": 0}, "mean_difference": 1.47, "mean_absolute_difference_as_percent_of_the_mean_size": 37.9, "mean_absolute_difference_in_changes_between_members_as_percent_of_their_mean_size": 24.6}}}]}